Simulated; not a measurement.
{"material": "amorphous HfO₂", "defect": "Te in place of Hf", "method": "These results are calculated by density functional theory, in the hybrid HSE06 unless a key names another functional. The film is modelled by 6 periodic cells, with no surface, which were chosen from 12 for a low energy and a wide gap. First the learned potential PET-MAD-S 1.6 quenched them from the melt at about 70 K/ps, with springs to keep hot anions from pairing. r²SCAN then aged each by keeping whichever of over 100 local disturbances lowered it, and r²SCAN+rVV10 relaxed it to zero stress. Plain r²SCAN then relaxed its atoms once more. Each site is a random Hf atom of a cell. The film only relaxes about the defect, and isn't melted or annealed with it, so an impurity that was there during growth may be bonded otherwise. Our plane-wave PAW DFT code relaxed each charge at fixed volume and spin, first in r²SCAN (500 eV) from distorted starts and from the neighbouring charges' structures, and then in HSE06 (450 eV) from the best of those, at Γ. Spin–orbit coupling and zero-point motion are left out. Charged cells have Kumagai and Oba's correction, and vertical levels that of Gake et al., both in our own code, with the film's dielectric constants from perturbation theory in r²SCAN, at Γ in one to three of its cells.", "known_error": "In our tests, mostly on vacancies, H and main-group guests in oxides and nitrides, a site's thermodynamic level in HSE06 moved by 0.05 eV in VASP at the same structures (root mean square), by 0.2 in a cell four times as large, and by 0.2 with 60% more starts, which moved a mean of six sites by 0.1. Most hardly moved, and a few by 1 eV or more. Those starts moved HSE06's vertical levels by 0.4 eV, and formation energies in both HSE06 and r²SCAN by 0.2, apart from two sites in Si₃N₄. Where we compared them, HSE06's gaps of such cells lay from about 1.5 eV under measured ones (SiO₂ and AlN) to about 1 over (Nb₂O₅), so whether a level near an edge is in a real film's gap isn't settled.", "check_against_measurements": "In HSE06, eleven vertical levels in amorphous oxides were 0.9 eV from measured absorption, photoemission and detrapping energies (root mean square), which misses our bar of 0.6, though an absorption also has the attraction that these leave out. The error in a change was 1.2 eV, against 2.1 for predicting none. HSE06's thermodynamic levels in two silicate glasses failed against redox potentials in melts: under 80% of pairs were in order, and changes were worse than predicting none. A melt compensates each charge and these cells don't, and the errors follow the defect's charge, by about 1 eV for each unit.", "definitions": "A level is the Fermi level at which two relaxed charges are equal in energy, whatever barrier lies between them. A vertical level keeps the atoms of its first charge, and has no attraction between electron and hole. Each method's edges are its own highest filled and lowest empty levels of the same cell with nothing added. They can be tail states, and they and the film's own traps can lie on the miscoordinated atoms that a fast quench leaves. U is the level at which a charge gains an electron less that at which it loses one. It is given only at sites where every carrier is on or beside the defect, and the spin on the Te changes in both steps with no bond between anions made or broken, so its mean needn't be the difference of the mean levels. A carrier counts as spread if under about half of it lies in a sphere of 15 atoms' volume. So small a cell can't hold a shallow, hydrogen-like state. A state with no unpaired electron is spin-restricted. Each method has its own state of each charge, which is the lowest that it found, except that one with a spread carrier has to be 0.7 eV lower to count, and one with a carrier trapped elsewhere 0.5 eV. Charges that weren't tried can be lower, as the film itself can trap further carriers. A bond is any contact within 0.45 Å of the covalent radii's sum that no third atom bridges at over 80°. Formation energies have the Fermi level at the method's own valence edge, and exchange atoms with trigonal Te and hcp Hf. They leave out what the glass itself gained, where undoing the defect shows a gain. If the Te held all the change, its formal valence would be the charge plus 4. An atom's spin or share is that in its Voronoi cell.", "charges_tried": ["+2", "+1", "0", "−1"], "site": "1 of 6", "place_angstrom": [9.37, 0.56, 10.02], "bonds_of_the_Hf_that_was_there_in_r2scan": "O at 2.06, O at 2.07, O at 2.12, O at 2.15, O at 2.16, O at 2.16, O at 2.20 Å", "the_host_cells_atoms_by_number_of_bonds_in_r2scan": {"Hf": {"6": 14, "7": 14, "8": 8}, "O": {"2": 1, "3": 41, "4": 29, "5": 1}}, "structure_before_relaxing_made_from_the_r2scan_host": {"lattice_angstrom": [[10.566, 0.143, -0.157], [0.142, 10.863, -0.103], [-0.16, -0.101, 11.085]], "positions_angstrom": {"Hf1": [2.83, 9.88, 4.2], "Hf2": [1.1, 7.46, 5.82], "Hf3": [1.39, 3.92, 6.67], "Hf4": [3.85, 0.9, 6.82], "Hf5": [7.63, 8.93, 0.02], "Hf6": [0.51, 0.97, 2.54], "Hf7": [5.43, 5.91, 0.82], "Hf8": [6.88, 2.79, 9.57], "Hf9": [0.2, 3.37, 9.79], "Hf10": [7.76, 5.95, 9.0], "Hf11": [4.7, 8.28, 9.58], "Hf12": [6.27, 1.46, 5.02], "Hf13": [2.4, 4.17, 1.29], "Hf14": [4.3, 10.54, 1.34], "Hf15": [9.91, 8.02, 3.05], "Hf16": [9.15, 10.54, 5.29], "Hf17": [3.37, 2.3, 9.87], "Hf18": [4.66, 7.24, 6.59], "Hf19": [7.89, 0.35, 2.36], "Hf20": [6.86, 10.21, 8.13], "Hf21": [10.09, 8.23, 8.78], "Hf22": [8.76, 3.55, 6.16], "Hf23": [6.33, 8.5, 3.11], "Hf24": [0.06, 4.59, 3.46], "Hf25": [2.98, 2.38, 4.25], "Hf26": [1.3, 10.69, 7.79], "Hf27": [5.25, 2.62, 1.64], "Hf28": [8.43, 3.65, 1.19], "Hf29": [0.07, 6.25, 0.44], "Hf30": [7.87, 7.48, 5.91], "Hf31": [2.57, 5.91, 9.0], "Hf32": [5.49, 4.24, 6.86], "Hf33": [1.37, 9.25, 11.39], "Hf34": [6.95, 5.21, 3.91], "Hf35": [3.57, 5.76, 3.68], "O36": [3.37, 9.23, 10.92], "O37": [9.57, 8.49, 5.09], "O38": [4.22, 0.54, 4.81], "O39": [8.63, 4.25, 3.15], "O40": [2.27, 2.12, 6.36], "O41": [9.65, 5.28, 9.69], "O42": [1.65, 5.54, 2.61], "O43": [7.63, 1.1, 8.89], "O44": [7.4, 4.0, 7.93], "O45": [3.64, 5.94, 1.58], "O46": [0.39, 12.24, 8.94], "O47": [6.81, 3.52, 5.24], "O48": [5.11, 5.43, 5.17], "O49": [10.19, 3.73, 7.6], "O50": [8.99, 2.66, 10.37], "O51": [10.46, 3.65, 5.08], "O52": [4.62, 2.68, 5.79], "O53": [3.1, 7.26, 5.18], "O54": [4.35, 1.15, 11.2], "O55": [5.33, 8.9, 7.7], "O56": [0.48, 11.11, 0.58], "O57": [2.15, -0.59, 2.12], "O58": [1.9, 2.61, -0.04], "O59": [2.14, 3.74, 8.69], "O60": [1.23, 8.68, 4.12], "O61": [7.28, 10.46, 4.15], "O62": [7.04, 4.73, 10.56], "O63": [3.84, 1.41, 2.5], "O64": [6.16, 7.8, 1.01], "O65": [2.97, 0.69, 8.67], "O66": [1.38, 2.88, 2.81], "O67": [6.01, 9.84, 10.01], "O68": [10.43, 4.32, 0.96], "O69": [8.49, 10.78, 0.35], "O70": [8.93, 7.05, 7.67], "O71": [0.64, 8.7, 7.35], "O72": [0.51, 8.13, 1.46], "O73": [8.61, 9.6, 9.19], "O74": [5.5, 6.5, 3.01], "O75": [8.98, 7.48, 10.52], "O76": [10.68, 6.4, 4.44], "O77": [6.57, 1.85, 3.04], "O78": [4.28, 3.85, 0.23], "O79": [2.4, 4.37, 4.91], "O80": [1.57, 5.08, 10.73], "O81": [3.95, 5.31, 7.51], "O82": [3.97, 3.81, 2.96], "O83": [7.83, 7.12, 3.82], "O84": [8.25, 5.44, 5.61], "O85": [5.99, 8.08, 5.23], "O86": [9.84, 10.76, 3.3], "O87": [0.06, 11.17, 6.43], "O88": [6.11, -0.6, 1.78], "O89": [9.62, 6.34, 2.04], "O90": [6.39, 6.3, 7.3], "O91": [4.21, 6.37, 10.19], "O92": [3.28, 7.69, 8.19], "O93": [6.61, 7.43, 9.67], "O94": [6.91, 2.36, 0.45], "O95": [5.85, 0.65, 6.95], "O96": [9.22, 1.97, 2.02], "O97": [1.09, 7.4, 10.07], "O98": [8.2, 1.56, 5.74], "O99": [6.47, 4.42, 1.95], "O100": [8.0, 9.49, 6.66], "O101": [0.52, 9.84, 9.56], "O102": [8.29, 8.94, 2.13], "O103": [1.32, 5.94, 7.26], "O104": [1.69, 0.76, 4.18], "O105": [2.78, 10.13, 6.31], "O106": [4.37, 9.18, 3.05], "O107": [5.03, 2.86, 8.65], "Te108": [9.37, 0.56, 10.02]}}, "gap_in_hse06_ev": 5.63, "gap_in_r2scan_ev": 4.49, "levels": [{"charges": "+2/+1", "above_valence_edge_in_hse06_ev": 2.71, "below_conduction_edge_in_hse06_ev": 2.93, "above_valence_edge_in_r2scan_ev": 1.81}, {"charges": "+1/0", "above_valence_edge_in_hse06_ev": 1.86, "below_conduction_edge_in_hse06_ev": 3.78, "above_valence_edge_in_r2scan_ev": 1.12}, {"charges": "0/−1", "above_valence_edge_in_hse06_ev": 4.56, "below_conduction_edge_in_hse06_ev": 1.07, "above_valence_edge_in_r2scan_ev": 3.74}, {"charges": "+2/0", "above_valence_edge_in_hse06_ev": 2.28, "below_conduction_edge_in_hse06_ev": 3.35, "above_valence_edge_in_r2scan_ev": 1.47}], "vertical_levels": [{"from_charge": "+2", "to_charge": "+1", "above_valence_edge_in_hse06_ev": 4.44, "below_conduction_edge_in_hse06_ev": 1.2}, {"from_charge": "+1", "to_charge": "+2", "above_valence_edge_in_hse06_ev": 1.09, "below_conduction_edge_in_hse06_ev": 4.54}, {"from_charge": "+1", "to_charge": "0", "above_valence_edge_in_hse06_ev": 3.14, "below_conduction_edge_in_hse06_ev": 2.49}, {"from_charge": "0", "to_charge": "+1", "above_valence_edge_in_hse06_ev": 0.22, "below_conduction_edge_in_hse06_ev": 5.41}, {"from_charge": "−1", "to_charge": "0", "above_valence_edge_in_hse06_ev": 2.75, "below_conduction_edge_in_hse06_ev": 2.89}], "u_by_charge_in_hse06_ev": {"+1": -0.85, "0": 2.7}, "states_in_hse06": [{"charge": "+2", "unpaired_electrons": 0, "lowest_of_the_charges_tried_at_fermi_levels": "below 2.28 eV", "formation_energy_in_r2scan_ev": 6.14, "correction_included_in_hse06_ev": 0.17, "bonds_of_the_added_Te": "O at 1.88, O at 1.90, O at 1.95, O at 1.95, O at 1.96, O at 1.98 Å", "unpaired_electrons_tried_in_either_method": [0], "starts": {"HSE06": 1, "r²SCAN": 6}, "largest_force_ev_per_angstrom": 0.027, "relaxed_positions_of_atoms_that_moved_over_0.15_angstrom": {"O46": [0.12, 12.06, 9.01], "O56": [0.31, 11.03, 0.43], "O57": [2.09, -0.47, 1.95], "O69": [8.39, 10.87, 0.25], "O73": [8.92, 9.84, 9.13], "O75": [9.07, 7.61, 10.5], "O101": [0.88, 9.69, 9.5], "Te108": [9.23, 0.66, 10.12]}}, {"charge": "+1", "unpaired_electrons": 1, "carriers": "on or beside the defect", "formation_energy_in_r2scan_ev": 7.95, "correction_included_in_hse06_ev": 0.02, "bonds_of_the_added_Te": "O at 1.99, O at 1.99, O at 2.00, O at 2.02, O at 2.13, O at 2.34, O at 2.34 Å", "atoms_with_most_spin": [{"atom": "Te108", "spin": 0.24}, {"atom": "O46", "spin": 0.2, "from_the_added_atom_angstrom": 2.0, "bonds": "Te at 2.00, Hf at 2.19, Hf at 2.23 Å"}, {"atom": "O43", "spin": 0.11, "from_the_added_atom_angstrom": 2.1, "bonds": "Hf at 2.00, Hf at 2.12, Te at 2.13 Å"}, {"atom": "O73", "spin": 0.1, "from_the_added_atom_angstrom": 2.3, "bonds": "Hf at 2.05, Hf at 2.13, Hf at 2.29, Te at 2.34 Å"}], "unpaired_electrons_tried_in_either_method": [1], "starts": {"HSE06": 1, "r²SCAN": 11}, "largest_force_ev_per_angstrom": 0.039}, {"charge": "0", "unpaired_electrons": 0, "carriers": "on or beside the defect", "lowest_of_the_charges_tried_at_fermi_levels": "above 2.28 eV and below 4.56 eV", "formation_energy_in_r2scan_ev": 9.07, "bonds_of_the_added_Te": "O at 1.91, O at 2.00, O at 2.11, O at 2.12, O at 2.25 Å", "other_minima": [{"uncorrected_energy_over_this_in_hse06_ev": 0.1, "unpaired_electrons": 0}], "unpaired_electrons_tried_in_either_method": [0, 2], "starts": {"HSE06": 3, "r²SCAN": 19}, "largest_force_ev_per_angstrom": 0.028, "relaxed_positions_of_atoms_that_moved_over_0.15_angstrom": {"Hf8": [6.62, 2.84, 9.58], "Hf17": [3.08, 2.11, 9.76], "O43": [7.45, 1.1, 9.03], "O46": [1.22, 12.4, 9.0], "O58": [1.88, 2.65, 0.13], "O65": [3.26, 0.4, 8.63], "O69": [8.41, 10.88, 0.26], "O87": [-0.03, 11.19, 6.69], "O101": [0.71, 9.77, 9.52], "O107": [4.87, 2.81, 8.61], "Te108": [9.22, 0.63, 10.07]}}, {"charge": "−1", "unpaired_electrons": 1, "carriers": "on or beside the defect", "lowest_of_the_charges_tried_at_fermi_levels": "above 4.56 eV", "formation_energy_in_r2scan_ev": 12.81, "correction_included_in_hse06_ev": 0.16, "bonds_of_the_added_Te": "O at 2.02, O at 2.10, O at 2.11, O at 2.42 Å", "atoms_with_most_spin": [{"atom": "Te108", "spin": 0.53}, {"atom": "O50", "spin": 0.13, "from_the_added_atom_angstrom": 2.5, "bonds": "Hf at 2.09, Hf at 2.09, Hf at 2.19 Å"}], "unpaired_electrons_tried_in_either_method": [1], "starts": {"HSE06": 2, "r²SCAN": 19}, "largest_force_ev_per_angstrom": 0.027, "relaxed_positions_of_atoms_that_moved_over_0.15_angstrom": {"O41": [9.73, 5.48, 9.62], "O43": [7.43, 1.13, 8.88], "O46": [0.56, 12.31, 9.01], "O50": [8.77, 3.13, 10.14], "O56": [0.58, 11.0, 0.59], "O62": [6.87, 4.83, 10.56], "O73": [8.47, 9.38, 9.17], "O75": [9.07, 7.56, 10.68], "O101": [0.67, 9.73, 9.58], "Te108": [9.52, 0.73, 10.2]}}]}